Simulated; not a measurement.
{"formula": "Rb2TlMgF5", "space_group": "Immm", "property": "relaxed structure and formation energy", "method": {"name": "r²SCAN", "program": "our DFT code", "known_error": "On oxides and halides in our tests, it missed measured formation enthalpies by 0.07 eV per atom and volumes by 1% on average. Its competing phases and elements may have used any of our builds. Put on one zero, their energies agreed within 0.13 meV per atom in nine of ten, but about one magnetic run in fifty ended in another state."}, "notes": ["A learned potential took the relaxation's first steps, and DFT finished it. No distortion of lower symmetry was looked for, except any that an order of spins or orbitals brings, so the crystal may be unstable against one.", "The values with spin–orbit coupling rest on a further run, with no atom moved. All the others leave it out. In our tests on six compounds, our DFT code and VASP differed by 0.01 eV per atom on average in the coupling's effect on the formation energy.", "The hull is built from a list of measured and predicted phases of these elements, in the same method. Most of those were relaxed by a learned potential and then loosely by DFT, which in a few left the potential's cell as it was.", "Without spin–orbit coupling, which lowers free atoms of Tl, Pb, Bi and Po, the cohesive energy is too high.", "A label such as F1 counts that element's sites, in the structure's order.", "The formation energy is relative to bcc Rb, hcp Tl, hcp Mg and F₂ molecules.", "Our list of phases has no other structure of this formula, so none was compared.", "Without spin–orbit coupling, the gap in r²SCAN of a halide of Tl or Pb is typically about 10% too narrow.", "With spin–orbit coupling a gap in r²SCAN is usually too narrow, so it needn't be nearer the real one than the gap without."], "structure": {"cell": {"a": 3.998, "b": 6.229, "c": 12.791}, "sites": [["Rb", "4i", 0, 0, 0.2819], ["Tl", "2b", 0, 0.5, 0.5], ["Mg", "2d", 0.5, 0, 0.5], ["F", "2c", 0.5, 0.5, 0], ["F", "8l", 0, 0.2734, 0.1123]], "relaxed_in": "r²SCAN", "before_relaxation": {"source": "a calculated one from the Alexandria database", "space_group": "Immm", "cell": {"a": 4.078, "b": 6.362, "c": 12.956}, "sites": [["Rb", "4i", 0, 0, 0.2821], ["Tl", "2b", 0, 0.5, 0.5], ["Mg", "2d", 0.5, 0, 0.5], ["F", "2c", 0.5, 0.5, 0], ["F", "8l", 0, 0.275, 0.1131]]}}, "values": {"formation_energy_eV_per_atom": -2.985, "energy_above_hull_meV_per_atom": 52, "cohesive_energy_eV_per_atom": 4.06, "band_gap_eV": 4.73, "gap_is_direct": false, "least_direct_gap_eV": 5.2, "density_g_per_cm3": 5.16, "volume_Å3_per_atom": 17.7, "magnetic_order": "none", "formation_energy_with_spin_orbit_eV_per_atom": -2.964, "band_gap_with_spin_orbit_eV": 4.57, "least_direct_gap_with_spin_orbit_eV": 4.93, "dimensions_of_bonding": 3, "is_polar": false, "nearest_neighbours_Å": {"Mg–F": 2.0, "Rb–F": 2.76, "Tl–F": 2.99}, "neighbours": {"Rb": "7 F (2 at 2.76, 1 at 2.79 and 4 at 2.80 Å)", "Tl": "10 F (8 at 2.99 and 2 at 3.11 Å)", "Mg": "6 F (2 at 2.00 and 4 at 2.01 Å) [MgF₆ octahedron]", "F1": "2 Mg at 2.00 Å (180° apart), 2 Rb at 2.79 Å and 2 Tl at 3.11 Å", "F2": "1 Mg at 2.01 Å, 3 Rb (1 at 2.76 and 2 at 2.80 Å) and 2 Tl at 2.99 Å"}, "shortest_distances_of_other_pairs_Å": {"Rb–Mg": 3.43, "Tl–Mg": 3.7, "Rb–Rb": 3.79, "Tl–Tl": 4.0, "Mg–Mg": 4.0}, "lowest_mixture_of_other_formulas": [{"formula": "Rb2MgF4", "space_group": "I4/mmm", "share_of_atoms": 0.778, "formation_energy_eV_per_atom": -3.368, "structure_is_from": "the Materials Project"}, {"formula": "TlF", "space_group": "Pbcm", "share_of_atoms": 0.222, "formation_energy_eV_per_atom": -1.882, "structure_is_from": "the Materials Project"}], "energy_above_that_mixture_meV_per_atom": 52}, "notes_on_the_results": {"notes": ["Through its 10 F, Tl shares faces with 2 Tl and 4 Mg, and corners with 2 Tl. Through its 6 F, Mg shares faces with 4 Tl, and corners with 2 Mg (Mg–F–Mg 180°). That count leaves out Rb.", "No moments survive from a start with parallel spins.", "The band gap is indirect, from the zone-boundary point k = (0, 0.5, 0.5) to the zone-boundary point k = (0, 0, 1). The least direct gap lies at a point near k = (0, 0.33, 1). Here k is in the reciprocal axes of the conventional cell."]}, "run_times": {"relaxation_and_ground_state": ["The learned potential PET-MAD, first guess at the structure, which DFT may not use (9 atoms): 12 s on 4 vCPUs (AMD EPYC).", "Our DFT code, r²SCAN single point, 2 runs (9 atoms): 8 s (48 k-points) and 13 s (72 k-points, spin-polarised) on 4 vCPUs (Intel Xeon).", "Our DFT code, r²SCAN relaxation (9 atoms, 72 k-points, 5 steps): 14 s on 4 vCPUs (Intel Xeon).", "Our DFT code, r²SCAN relaxation (9 atoms, 240 k-points, 2 steps): 7 s on 16 vCPUs (Intel Xeon).", "Our DFT code, r²SCAN single point with band energies, 2 runs (9 atoms, 72 k-points): 10 s (bands at 31 k-points) and 13 s (bands at 97 k-points) on 4 vCPUs (Intel Xeon).", "Our DFT code, r²SCAN+SOC single point with band energies (9 atoms, 48 k-points, bands at 12 k-points): 17 s on 4 vCPUs (Intel Xeon).", "Our DFT code, r²SCAN+SOC single point with band energies (9 atoms, 48 k-points, with a search for the band edges over many further k-points): 6 s on 16 vCPUs (Intel Xeon).", "Together these used 9.3 vCPU-minutes."]}}